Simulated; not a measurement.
{"formula": "BP", "space_group": "F-43m", "property": "relaxed structure and formation energy", "method": {"name": "r²SCAN", "program": "dft", "known_error": "On compounds other than oxides and halides in our tests, it missed measured formation enthalpies by 0.06 eV per atom and volumes by 1.6% on average. Its competing phases and elements may have used one too. Put on one zero, their energies agreed within 0.13 meV per atom in nine of ten, but about one magnetic run in fifty ended in another state."}, "notes": ["A learned potential took the relaxation's first steps, and DFT finished it. No distortion of lower symmetry was looked for, except any that an order of spins or orbitals brings, so the crystal may be unstable against one.", "The hull is built from a list of measured and predicted phases of these elements, in the same method. Most of those were relaxed by a learned potential and then loosely by DFT, which in a few left the potential's cell as it was.", "The gap in r²SCAN is typically 20 to 30% too narrow, by our tests."], "structure": {"cell": {"a": 4.537}, "sites": [["B", "4a", 0, 0, 0], ["P", "4c", 0.25, 0.25, 0.25]], "relaxed_in": "r²SCAN", "before_relaxation": {"source": "a measured one from the Crystallography Open Database", "space_group": "F-43m", "cell": {"a": 4.55}, "sites": [["B", "4a", 0, 0, 0], ["P", "4c", 0.25, 0.25, 0.25]]}}, "values": {"formation_energy_eV_per_atom": -0.484, "energy_above_hull_meV_per_atom": 0, "cohesive_energy_eV_per_atom": 5.27, "band_gap_eV": 1.41, "gap_is_direct": false, "least_direct_gap_eV": 3.6, "density_g_per_cm3": 2.97, "volume_Å3_per_atom": 11.67, "magnetic_order": "none", "dimensions_of_bonding": 3, "is_polar": false, "nearest_neighbours_Å": {"B–P": 1.96}, "neighbours": {"B": "4 P at 1.96 Å", "P": "4 B at 1.96 Å"}, "lowest_mixture_of_other_formulas": [{"formula": "B6P", "space_group": "R-3m", "share_of_atoms": 0.583, "formation_energy_eV_per_atom": -0.326, "structure_is_from": "the Materials Project"}, {"formula": "P", "share_of_atoms": 0.417}], "energy_above_that_mixture_meV_per_atom": -294}, "measured": ["Measured at an unlisted temperature: a = 4.538 Å (Wyckoff, Crystal Structures, volume 1, 1963; COD 9008835). The relaxed volume is 0.1% smaller.", "The calculation began from the structure of COD 1541726 (Nature (London) 179, 1075, 1957).", "The measured enthalpy of formation is −0.598 ± 0.024 eV per atom, from β-rhombohedral boron and white phosphorus, at 298 K, by fluorine combustion calorimetry, taken here to be of the form with space group F-43m (Gross et al., Transactions of the Faraday Society, 1969). White phosphorus lies well above the black form that is calculated.", "The measured cohesive energy is 5.14 eV per atom, with the zero-point energy taken out (quoted by Goldzak et al., arXiv:2208.04865, 2022).", "The measured band gap is 2 eV, at 300 K, taken here to be of the form with space group F-43m (quoted by Camargo-Martínez and Baquero, arXiv:1206.3780, 2012).", "The measured least direct gap is 4.25 eV, at an unstated temperature, by photoreflectance and electroreflectance, on an epitaxial film (Schroten et al., Journal of Applied Physics, 1998).", "The measured bulk modulus is 173 GPa, at room temperature, from the elastic constants, on single crystals (Mahat et al., Physical Review Materials, 2021).", "The measured slope of the bulk modulus with pressure is 3.3, at 300 K, by x-ray diffraction under pressure, on a single crystal (Le Godec et al., arXiv:1407.1677, 2014).", "The measured isotropic Young's modulus is 362 ± 36 GPa, with some residual porosity, by nanoindentation, on a polycrystal (Solozhenko and Bushlya, arXiv:1901.06272, 2019).", "The measured hardness is 28 GPa, a Vickers hardness, under 10 N, by indentation, on a polycrystal (Mukhanov et al., arXiv:1401.2547, 2014).", "The measured linear thermal expansion is 3.2 × 10⁻⁶/K, at room temperature, by x-ray and neutron diffraction, on a single crystal and a powder (Li et al., arXiv:1906.04101, 2019).", "The measured thermal conductivity of the lattice is 490 W/(m K), at room temperature, by time-domain thermoreflectance, on a single crystal (Zheng et al., Advanced Functional Materials, 2018).", "The measured highest Raman-active phonon that isn't an LO mode is 794 cm⁻¹, at 300 K, by Raman scattering (Solozhenko et al., arXiv:1505.05714, 2015).", "The measured refractive index is 2.98 ± 0.05, for light of 778 nm, from Brewster's angle, on a single crystal (Mahat et al., Physical Review Materials, 2021).", "The measured elastic constants are C₁₁ = 354 GPa, C₁₂ = 83 ± 15 GPa and C₄₄ = 190 GPa, at room temperature, by picosecond interferometry, on single crystals (Mahat et al., Physical Review Materials, 2021).", "A measured enthalpy of formation is usually for about 298 K, and from the elements in their standard states. It includes zero-point motion and the heat that the compound and its elements take up from 0 K, which a calculated formation energy leaves out.", "A measured cohesive energy includes spin–orbit coupling, which usually lowers it, and which matters only with heavier elements. Zero-point motion, which a calculated one leaves out, lowers it too, unless that has been taken out.", "A measured gap includes the effects of vibrations and of spin–orbit coupling, which usually narrow it, and an optical one is lower again by the exciton's binding. Where the gap is indirect, a value that isn't said to be direct or indirect may be the lowest direct gap.", "Measured: band gap 2.0 eV (zinc blende).", "Measured: band gap 2.0 eV (298 K).", "Measured: cohesive energy 5.2 eV per atom (zincblende).", "Measured: cohesive energy 984 kJ/mol (heats of formation).", "Measured: density 2.97 g/cm³ (sphalerite, theoretical (X-ray) density).", "Measured: density 2.97 g/cm³ (cubic, theoretical density).", "Measured: density 2.97 g/cm³ (cubic).", "Measured: formation enthalpy -115.5 kJ/mol (cubic, 298 K).", "Measured: formation enthalpy -27.6 kcal/mol (cubic, 298 K).", "Measured: volume 11.68 Å³/atom (diffraction).", "Measured: volume 11.77 Å³/atom (diffraction)."], "notes_on_the_results": {"notes": ["Through its 4 P, B shares corners with 12 B (B–P–B 109°).", "The formation energy is relative to α-rhombohedral B and black P (measured enthalpies usually start from red P or else from white P, which lies higher).", "Another structure of this formula, one from the Materials Project in space group P6_3mc, lies 14 meV per atom above the crystal.", "The relaxed crystal is itself among the listed phases, one from the Materials Project, and the Materials Project or the COD lists a sample in its space group.", "No moments survive from a start with parallel spins.", "The band gap is indirect, from Γ to a point near k = (0.83, 0, 0). The least direct gap lies at Γ. Here k is in the reciprocal axes of the conventional cell."]}, "run_times": {"relaxation_and_ground_state": ["r²SCAN single point, 2 runs (2 atoms): 2 s (12×12×12 k-mesh) and 3 s (7×7×7 k-mesh, spin-polarised) on 4 vCPUs (AMD EPYC).", "r²SCAN relaxation (2 atoms, 7×7×7 k-mesh, 4 steps): 2 s on 4 vCPUs (AMD EPYC).", "r²SCAN single point with band energies, 2 runs (2 atoms, 7×7×7 k-mesh): 2 s (bands at 97 k-points) and 2 s (bands at 13 k-points) on 4 vCPUs (AMD EPYC).", "Together these used 44 vCPU-seconds."]}}